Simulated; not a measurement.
{"formula": "FeAlO4", "space_group": "I4_1md", "property": "orbital make-up of the electronic states", "method": {"name": "r²SCAN+U (U = 2.5 eV on Fe), with Löwdin's projections of the states", "program": "our DFT code", "known_error": "In our tests on eleven compounds of Cr to Ni, VASP's U, which acts on other orbitals than our DFT code's, gave the d states 1 to 9 points more of the valence edge, in one made the lowest empty state another band's, and moved the d states' centre up by up to 0.4 eV and the anion's p down by up to 0.6 in the five where those were compared, while another choice of orbitals often changes a share by 10 to 60% of itself."}, "notes": ["Our DFT code projects the states on free atoms' orbitals, made orthogonal by Löwdin's method, and our own script averages over energy, so counts and shares are approximate.", "A shell's centre is the mean energy of the middle 80% of its filled states, over all its element's atoms, and its marks are the means around their 10% and 90% points. Its count includes its share of the bonds, so a formally empty shell has one too.", "What a shell has below the lowest energy that is counted, as in the 2s bands of N, O and F, is left out, so its count can be short.", "Energies are from the Fermi level, and states are counted down to −12 eV. A shell may have gaps between its marks, so its centre is a mean and needn't be a level. Weight in a distant band can pull a mark far out, and the centre too.", "The U lowers the filled states of the shell that it acts on and raises the empty ones, so these figures depend on its size.", "Densities of states are of both spins, and are converged to about 5%, except beside narrow peaks and in dips. Those at the Fermi level are averaged over about 0.1 eV, so beside a steep edge they take in its tail.", "The rest of the states lies in shells that aren't named, such as most elements' outer s, or in no orbital, as between the atoms. Most metals' empty p shells aren't projected on, so their neighbours' counts and shares take in part of that weight.", "The remaining notes are on the crystal's structure and ground state.", "A non-collinear magnetic order, of which none was calculated, may be lower.", "r²SCAN+U can choose the wrong magnetic order, or give one to a crystal that really has none."], "caution": "The crystal's structure or ground state is in some doubt; see the notes after the results.", "structure": {"cell": {"a": 6.189, "c": 5.661}, "sites": [["Fe", "4a", 0, 0, 0], ["Al", "4a", 0, 0, 0.4823], ["O", "8b", 0, 0.304, 0.4842], ["O", "8b", 0, 0.3082, 0.9932]], "relaxed_in": "r²SCAN+U (U = 2.5 eV on Fe)", "starting_structure": "a calculated one from the Alexandria database"}, "values": {"filled_shells": {"Fe 3d": {"electrons_per_atom": 5.6, "centre_eV": -5.67, "lower_mark_eV": -7.5, "upper_mark_eV": -2.2}, "Al 3p": {"electrons_per_atom": 0.6, "centre_eV": -4.47, "lower_mark_eV": -6.7, "upper_mark_eV": -2.2}, "O 2p": {"electrons_per_atom": 4.9, "centre_eV": -3.15, "lower_mark_eV": -6.3, "upper_mark_eV": -0.8}}, "states_at_the_fermi_level_per_eV_per_atom": 0.15, "mean_states_per_eV_per_atom_in_ranges_from_the_fermi_level": {"−1.5 to 0 eV": 0.58, "−0.3 to 0 eV": 0.18, "0 to 0.3 eV": 0.1, "0 to 1.5 eV": 0.22}, "shares_at_the_fermi_level_percent": {"O 2p": 77, "Fe 3d": 19, "the rest": 3}, "states_at_the_fermi_level_per_eV_per_atom_of_its_element": {"Fe 3d": 0.17, "Al 3p": 0.004, "O 2p": 0.17}}, "ground_state": {"method": "r²SCAN+U", "program": "our DFT code", "energy_above_hull_meV_per_atom": 198, "magnetic_order": "antiferromagnetic"}, "notes_on_the_results": {"notes": ["Within 1.5 eV of the Fermi level the density of states, per eV and atom and averaged over about 0.1 eV, is highest (0.91) at −0.80 eV. Within 1.5 eV of the Fermi level it is lowest (0.082) at +0.25 eV.", "The remaining notes are on the crystal's structure and ground state.", "The electrons with a U may settle in several states, and this is the lowest that a search found in this cell.", "The crystal comes out as a metal with its U, which suits insulators: a U favours moments, and an order of charges or orbitals that would open a gap can be missed."]}, "run_times": {"this_property": ["Our DFT code, r²SCAN+U single point with density of states (24 atoms, 252 k-points, 1,452-point k-mesh for the density of states, spin-polarised): 3.5 min on 16 vCPUs (AMD EPYC)."]}}